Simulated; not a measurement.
{"formula": "Ir2AgZn3", "space_group": "Cmmm", "property": "relaxed structure and formation energy", "method": {"name": "r²SCAN", "program": "our DFT code", "known_error": "On alloys and other crystals with few anions or none in our tests, it missed measured formation enthalpies by 0.05 eV per atom and volumes by 1.5% on average. Its competing phases and elements may have used any of our builds. Put on one zero, their energies agreed within 0.13 meV per atom in nine of ten, but about one magnetic run in fifty ended in another state."}, "notes": ["A learned potential took the relaxation's first steps, and DFT finished it. No distortion of lower symmetry was looked for, except any that an order of spins or orbitals brings, so the crystal may be unstable against one.", "The values with spin–orbit coupling rest on a further run, with no atom moved. All the others leave it out. In our tests on six compounds, our DFT code and VASP differed by 0.01 eV per atom on average in the coupling's effect on the formation energy.", "The hull is built from a list of measured and predicted phases of these elements, in the same method. Most of those were relaxed by a learned potential and then loosely by DFT, which in a few left the potential's cell as it was.", "In our tests the cohesive energies of 22 transition metals missed by 0.4 eV per atom on average, and a compound carries its elements' errors in proportion.", "The states at the Fermi level are averaged over about 0.1 eV.", "A label such as Zn1 counts that element's sites, in the structure's order.", "The formation energy is relative to fcc Ir, fcc Ag and hcp Zn.", "Our list of phases has no other structure of this formula, so none was compared."], "values": {"formation_energy_eV_per_atom": -0.19, "energy_above_hull_meV_per_atom": 38, "cohesive_energy_eV_per_atom": 3.78, "band_gap_eV": 0.0, "states_at_fermi_level_per_eV_per_atom": 0.18, "unenhanced_sommerfeld_coefficient_mJ_per_K2_per_mol_of_atoms": 0.42, "density_g_per_cm3": 13.58, "volume_Å3_per_atom": 14.03, "magnetic_order": "none", "formation_energy_with_spin_orbit_eV_per_atom": -0.175, "band_gap_with_spin_orbit_eV": 0.0, "states_at_fermi_level_with_spin_orbit_per_eV_per_atom": 0.17, "dimensions_of_bonding": 3, "is_polar": false, "nearest_neighbours_Å": {"Ir–Zn": 2.57, "Ag–Zn": 2.63}, "neighbours": {"Ir": "8 Zn (2 at 2.57, 2 at 2.61 and 4 at 2.63 Å), 2 Ag at 2.96 Å and 4 Ir (2 at 3.08 and 2 at 3.14 Å)", "Ag": "8 Zn (4 at 2.63 and 4 at 2.74 Å), 4 Ir at 2.96 Å and 2 Ag at 3.08 Å", "Zn1": "4 Ir at 2.57 Å, 4 Ag at 2.63 Å and 6 Zn (2 at 3.08 and 4 at 3.11 Å)", "Zn2": "6 Ir (2 at 2.61 and 4 at 2.63 Å), 2 Ag at 2.74 Å and 6 Zn (2 at 2.85, 2 at 3.08 and 2 at 3.11 Å)"}, "lowest_mixture_of_other_formulas": [{"formula": "Ir4Zn9", "space_group": "I4/mmm", "share_of_atoms": 0.433, "formation_energy_eV_per_atom": -0.305, "structure_is_from": "our own calculations"}, {"formula": "IrZn", "space_group": "C2/m", "share_of_atoms": 0.4, "formation_energy_eV_per_atom": -0.24, "structure_is_from": "OQMD"}, {"formula": "Ag", "share_of_atoms": 0.167}], "energy_above_that_mixture_meV_per_atom": 38}, "structure": {"cell": {"a": 4.255, "b": 12.868, "c": 3.075}, "sites": [["Ir", "4i", 0, 0.34, 0], ["Ag", "2a", 0, 0, 0], ["Zn", "2c", 0.5, 0, 0.5], ["Zn", "4j", 0, 0.1763, 0.5]], "relaxed_in": "r²SCAN", "before_relaxation": {"source": "a calculated one from the Alexandria database", "space_group": "Cmmm", "cell": {"a": 4.317, "b": 13.087, "c": 3.092}, "sites": [["Ir", "4i", 0, 0.3401, 0], ["Ag", "2a", 0, 0, 0], ["Zn", "2c", 0.5, 0, 0.5], ["Zn", "4j", 0, 0.1765, 0.5]]}}, "notes_on_the_results": {"notes": ["No lower state came from starting with parallel spins."]}, "run_times": {"relaxation_and_ground_state": ["The learned potential PET-MAD, first guess at the structure, which DFT may not use (6 atoms): 11 s on 4 vCPUs (AMD EPYC).", "Our DFT code, r²SCAN single point, 5 runs (6 atoms): from 7 s (384 k-points, light settings) to 16 s (1,080 k-points) on 4 vCPUs (AMD EPYC), summing to 60 s.", "Our DFT code, r²SCAN relaxation (6 atoms, 432 k-points, 5 steps): 16 s on 4 vCPUs (AMD EPYC).", "Our DFT code, r²SCAN relaxation (6 atoms, 1,080 k-points, 4 steps): 11 s on 16 vCPUs (AMD EPYC).", "Our DFT code, r²SCAN single point with band energies (6 atoms, 486 k-points, bands at 415 k-points): 10 s on 16 vCPUs (AMD EPYC).", "Our DFT code, r²SCAN single point with density of states (6 atoms, 256 k-points, 2,048-point k-mesh for the density of states): 17 s on 4 vCPUs (AMD EPYC).", "Our DFT code, r²SCAN+SOC single point with density of states (6 atoms, 256 k-points, 2,048-point k-mesh for the density of states): 20 s on 16 vCPUs (AMD EPYC).", "Together these used 18 vCPU-minutes."]}}